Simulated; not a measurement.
{"material": "amorphous Al₃O₃N", "defect": "Al vacancy", "method": "These results are calculated by density functional theory, in the hybrid HSE06 unless a key names another functional. The film is modelled by 6 periodic cells, with no surface, which were chosen from 12 for a low energy and a wide gap. First the learned potential PET-MAD-S 1.6 quenched them from the melt at about 60 K/ps, with springs to keep hot anions from pairing. r²SCAN then aged each by keeping whichever of over 100 local disturbances lowered it, and r²SCAN+rVV10 relaxed it to zero stress. Plain r²SCAN then relaxed its atoms once more. Each site is a random Al atom of a cell. The film only relaxes about the defect, and isn't melted or annealed with it. The search can move the defect by a bond or more, and to another place at each charge. Our plane-wave PAW DFT code relaxed each charge at fixed volume and spin, first in r²SCAN (500 eV) from distorted starts and from the neighbouring charges' structures, and then in HSE06 (450 eV) from the best of those, at the k-point (¼, ¼, ¼), with Γ too for the band edges. Spin–orbit coupling and zero-point motion are left out. Charged cells have Kumagai and Oba's correction, and vertical levels that of Gake et al., both in our own code, with the film's dielectric constants from perturbation theory in r²SCAN, at Γ in one to three of its cells.", "known_error": "In our tests, mostly on vacancies, H and main-group guests in oxides and nitrides, a site's thermodynamic level in HSE06 moved by 0.05 eV in VASP at the same structures (root mean square), by 0.2 in a cell four times as large, and by 0.2 with 60% more starts, which moved a mean of six sites by 0.1. Most hardly moved, and a few by 1 eV or more. Those starts moved HSE06's vertical levels by 0.4 eV, and formation energies in both HSE06 and r²SCAN by 0.2, apart from two sites in Si₃N₄. Where we compared them, HSE06's gaps of such cells lay from about 1.5 eV under measured ones (SiO₂ and AlN) to about 1 over (Nb₂O₅), so whether a level near an edge is in a real film's gap isn't settled.", "check_against_measurements": "We found no measured level of an identified defect in an amorphous nitride. In HSE06, eleven vertical levels in amorphous oxides were 0.9 eV from measured absorption, photoemission and detrapping energies (root mean square), which misses our bar of 0.6, though an absorption also has the attraction that these leave out. The error in a change was 1.2 eV, against 2.1 for predicting none. HSE06's thermodynamic levels in two silicate glasses failed against redox potentials in melts: under 80% of pairs were in order, and changes were worse than predicting none. A melt compensates each charge and these cells don't, and the errors follow the defect's charge, by about 1 eV for each unit.", "definitions": "A level is the Fermi level at which two relaxed charges are equal in energy, whatever barrier lies between them. A vertical level keeps the atoms of its first charge, and has no attraction between electron and hole. Each method's edges are its own highest filled and lowest empty levels of the same cell with nothing added. They can be tail states, and they and the film's own traps can lie on the miscoordinated atoms that a fast quench leaves. U is the level at which a charge gains an electron less that at which it loses one. It is given only at sites where every carrier is on or beside the defect, so its mean needn't be the difference of the mean levels. A carrier counts as spread if under about half of it lies in a sphere of 15 atoms' volume. So small a cell can't hold a shallow, hydrogen-like state. A state with no unpaired electron is spin-restricted. Each method has its own state of each charge, which is the lowest that it found, except that one with a spread carrier has to be 0.7 eV lower to count, and one with a carrier trapped elsewhere 0.5 eV. Charges that weren't tried can be lower, as the film itself can trap further carriers. A bond is any contact within 0.45 Å of the covalent radii's sum that no third atom bridges at over 80°. Formation energies have the Fermi level at the method's own valence edge, and exchange atoms with fcc Al. They leave out what the glass itself gained, where undoing the defect shows a gain. An atom's spin or share is that in its Voronoi cell.", "charges_tried": ["−1", "−2", "−3"], "site": "5 of 6", "place_angstrom": [5.42, 4.84, 6.06], "bonds_of_the_Al_that_was_there_in_r2scan": "O at 1.78, O at 1.80, N at 1.82, N at 1.83 Å", "the_host_cells_atoms_by_number_of_bonds_in_r2scan": {"Al": {"4": 36, "5": 11, "6": 1}, "N": {"3": 1, "4": 15}, "O": {"2": 4, "3": 42, "4": 2}}, "structure_before_relaxing_made_from_the_r2scan_host": {"lattice_angstrom": [[10.747, 0.063, -0.013], [0.063, 10.607, -0.083], [-0.013, -0.084, 10.771]], "positions_angstrom": {"Al1": [4.97, 9.15, 8.51], "Al2": [7.06, 2.81, 0.68], "Al3": [4.66, 8.44, 1.82], "Al4": [0.0, 4.82, 3.97], "Al5": [1.04, 0.52, 3.96], "Al6": [10.38, 3.43, 6.96], "Al7": [1.44, 8.41, 1.84], "Al8": [4.09, 1.99, 5.47], "Al9": [0.85, 1.63, 9.69], "Al10": [10.29, 10.41, 0.1], "Al11": [6.52, 3.32, 3.67], "Al12": [8.09, 8.86, 5.52], "Al13": [4.03, 7.39, 6.82], "Al14": [5.73, 10.06, 4.16], "Al15": [8.5, 2.11, 8.92], "Al16": [7.48, 10.3, 1.66], "Al17": [2.21, 3.86, 5.64], "Al18": [1.38, 2.98, 1.75], "Al19": [2.85, 3.93, 10.62], "Al20": [6.45, 6.98, 9.17], "Al21": [5.55, 5.58, 1.44], "Al22": [3.93, 1.57, 8.52], "Al23": [3.11, 9.58, 5.5], "Al24": [1.36, 7.62, 8.22], "Al25": [2.93, 4.55, 7.99], "Al26": [8.13, 5.8, 4.82], "Al27": [8.09, 5.38, 10.43], "Al28": [6.74, 0.98, 6.61], "Al29": [8.04, 4.92, 7.69], "Al30": [2.77, 5.56, 2.85], "Al31": [5.24, 0.34, 0.28], "Al32": [8.39, 7.1, 2.32], "Al33": [9.85, 7.68, 10.35], "Al34": [8.19, 9.63, 8.49], "Al35": [1.31, 1.1, 6.67], "Al36": [2.24, 10.04, 9.14], "Al37": [3.59, 6.93, 9.96], "Al38": [9.07, 2.25, 4.69], "Al39": [5.78, 6.73, 4.04], "Al40": [5.72, 4.04, 9.25], "Al41": [9.47, 7.08, 7.56], "Al42": [1.74, 6.68, 5.58], "Al43": [10.71, 9.27, 6.23], "Al44": [2.51, 0.35, 1.35], "Al45": [9.08, 4.17, 2.27], "Al46": [4.35, 2.81, 2.24], "Al47": [9.7, 10.02, 3.06], "N48": [9.24, 5.75, 3.33], "N49": [5.91, 3.66, 1.81], "N50": [2.95, 3.99, 1.75], "N51": [4.0, 3.32, 9.25], "N52": [6.61, 4.83, 4.68], "N53": [4.24, -0.02, 9.52], "N54": [9.12, 3.63, 8.21], "N55": [8.16, 6.39, 8.83], "N56": [1.42, 10.25, 5.49], "N57": [4.75, 7.25, 8.58], "N58": [3.85, 3.96, 6.37], "N59": [9.0, 8.8, 7.11], "N60": [6.22, 5.45, 10.39], "N61": [1.72, 5.2, 4.48], "N62": [1.32, 0.25, -0.03], "N63": [2.1, 1.23, 8.31], "O64": [7.52, 2.08, 5.53], "O65": [9.13, 9.28, 9.92], "O66": [1.01, 9.34, 7.9], "O67": [10.09, 1.07, 3.94], "O68": [2.93, 7.86, 5.21], "O69": [4.04, 9.2, 6.99], "O70": [0.74, 9.66, 2.88], "O71": [10.42, 1.7, 6.7], "O72": [3.06, 9.29, 1.68], "O73": [5.86, 9.45, 1.0], "O74": [5.13, 6.57, 5.79], "O75": [7.7, 0.71, 8.09], "O76": [1.78, 1.45, 2.58], "O77": [8.43, 8.83, 2.4], "O78": [6.71, 9.99, 5.69], "O79": [4.35, 7.02, 0.79], "O80": [6.93, 2.8, 9.66], "O81": [8.91, 5.81, 6.4], "O82": [6.84, 1.05, 0.6], "O83": [5.02, 1.48, 6.99], "O84": [0.05, 3.76, 2.51], "O85": [1.3, 4.02, 7.21], "O86": [2.51, 6.42, 7.27], "O87": [9.2, 0.27, 1.57], "O88": [2.66, 5.43, 9.67], "O89": [10.09, 3.72, 5.17], "O90": [0.35, 7.38, 6.38], "O91": [10.68, 6.99, 8.93], "O92": [6.71, 6.59, 2.32], "O93": [8.23, 2.95, 3.2], "O94": [8.49, 3.98, 0.65], "O95": [4.47, 5.87, 3.07], "O96": [2.22, 2.11, 5.33], "O97": [6.73, 0.32, 3.23], "O98": [5.18, 8.48, 3.53], "O99": [2.46, 8.22, 9.53], "O100": [0.21, 8.56, 0.61], "O101": [9.58, 9.32, 4.72], "O102": [4.84, 2.6, 3.97], "O103": [6.29, 4.57, 7.62], "O104": [1.75, 6.79, 2.25], "O105": [9.85, 1.3, 9.79], "O106": [1.32, 3.09, -0.06], "O107": [6.67, 8.85, 8.88], "O108": [7.43, 7.43, 4.73], "O109": [4.07, 1.28, 1.29], "O110": [8.97, 6.67, 0.65], "O111": [4.11, 0.18, 4.8]}}, "gap_in_hse06_ev": 4.52, "gap_in_r2scan_ev": 3.7, "levels": [{"charges": "−1/−2", "above_valence_edge_in_hse06_ev": 1.51, "below_conduction_edge_in_hse06_ev": 3.01, "above_valence_edge_in_r2scan_ev": 1.0}, {"charges": "−2/−3", "above_valence_edge_in_hse06_ev": 2.27, "below_conduction_edge_in_hse06_ev": 2.25, "above_valence_edge_in_r2scan_ev": 1.73}], "vertical_levels": [{"from_charge": "−1", "to_charge": "−2", "above_valence_edge_in_hse06_ev": 2.92, "below_conduction_edge_in_hse06_ev": 1.6}, {"from_charge": "−2", "to_charge": "−3", "above_valence_edge_in_hse06_ev": 3.6, "below_conduction_edge_in_hse06_ev": 0.92}, {"from_charge": "−3", "to_charge": "−2", "above_valence_edge_in_hse06_ev": 1.12, "below_conduction_edge_in_hse06_ev": 3.4}], "u_by_charge_in_hse06_ev": {"−2": 0.76}, "states_in_hse06": [{"charge": "−1", "unpaired_electrons": 2, "carriers": "on or beside the defect", "lowest_of_the_charges_tried_at_fermi_levels": "below 1.51 eV", "formation_energy_in_r2scan_ev": 9.3, "correction_included_in_hse06_ev": 0.28, "Al_atoms_that_moved_over_1.2_angstrom_and_may_have_moved_the_defect": 1, "atoms_with_most_spin": [{"atom": "N57", "spin": 0.81, "from_where_the_vacancy_was_made_angstrom": 3.7, "bonds": "Al at 1.84, Al at 1.84, Al at 1.92 Å"}, {"atom": "N58", "spin": 0.79, "from_where_the_vacancy_was_made_angstrom": 1.8, "bonds": "Al at 1.84, Al at 1.86, Al at 1.92 Å"}], "unpaired_electrons_tried_in_either_method": [0, 2], "starts": {"HSE06": 2, "r²SCAN": 21}, "largest_force_ev_per_angstrom": 0.013, "relaxed_positions_of_atoms_that_moved_over_0.15_angstrom": {"Al1": [4.81, 9.07, 8.37], "Al4": [0.2, 5.05, 4.06], "Al5": [0.96, 0.41, 3.9], "Al8": [4.1, 1.67, 5.31], "Al11": [6.63, 3.27, 3.82], "Al13": [5.47, 5.0, 6.15], "Al24": [1.38, 7.69, 8.02], "Al25": [2.81, 4.82, 8.1], "Al37": [3.41, 6.97, 10.06], "Al38": [9.24, 2.29, 4.83], "Al41": [9.6, 7.14, 7.52], "Al42": [2.91, 6.61, 5.57], "Al45": [9.2, 4.24, 2.4], "N48": [9.34, 5.85, 3.43], "N55": [8.26, 6.43, 8.94], "N57": [4.73, 7.21, 8.8], "N58": [3.85, 4.24, 6.58], "N61": [2.01, 5.2, 4.53], "O68": [2.69, 8.01, 4.65], "O69": [3.76, 9.31, 7.03], "O71": [10.39, 1.82, 6.5], "O74": [4.71, 6.49, 5.58], "O84": [0.19, 3.89, 2.6], "O88": [2.58, 5.41, 9.81], "O89": [10.26, 3.87, 5.19], "O92": [6.81, 6.49, 2.38], "O93": [8.36, 3.05, 3.35], "O96": [2.39, 2.13, 5.5], "O103": [6.33, 4.75, 7.7], "O104": [1.73, 6.67, 2.11], "O107": [6.58, 8.8, 8.76], "O108": [7.32, 7.43, 4.86], "O111": [4.1, 0.02, 4.7]}}, {"charge": "−2", "unpaired_electrons": 1, "carriers": "on or beside the defect", "lowest_of_the_charges_tried_at_fermi_levels": "above 1.51 eV and below 2.27 eV", "formation_energy_in_r2scan_ev": 10.3, "correction_included_in_hse06_ev": 0.91, "Al_atoms_that_moved_over_1.2_angstrom_and_may_have_moved_the_defect": 1, "atoms_with_most_spin": [{"atom": "N57", "spin": 0.81, "from_where_the_vacancy_was_made_angstrom": 3.7, "bonds": "Al at 1.83, Al at 1.83, Al at 1.91 Å"}], "unpaired_electrons_tried_in_either_method": [1], "starts": {"HSE06": 3, "r²SCAN": 14}, "largest_force_ev_per_angstrom": 0.025, "relaxed_positions_of_atoms_that_moved_over_0.15_angstrom": {"Al1": [4.83, 9.1, 8.42], "Al4": [0.16, 5.06, 4.03], "Al11": [6.61, 3.27, 3.8], "Al13": [5.34, 4.89, 6.08], "Al24": [1.38, 7.58, 8.03], "Al36": [2.23, 9.99, 8.97], "Al37": [3.41, 6.92, 10.03], "Al38": [9.22, 2.28, 4.83], "Al42": [2.92, 6.6, 5.57], "N57": [4.73, 7.23, 8.79], "N61": [1.95, 5.25, 4.48], "O68": [2.72, 8.07, 4.76], "O69": [3.64, 9.36, 7.18], "O71": [10.33, 1.83, 6.51], "O74": [4.71, 6.47, 5.58], "O84": [0.16, 3.9, 2.57], "O89": [10.22, 3.88, 5.17], "O93": [8.34, 3.03, 3.33], "O103": [6.25, 4.73, 7.67], "O104": [1.75, 6.71, 2.06], "O107": [6.59, 8.8, 8.77], "O108": [7.31, 7.42, 4.84]}}, {"charge": "−3", "unpaired_electrons": 0, "lowest_of_the_charges_tried_at_fermi_levels": "above 2.27 eV", "formation_energy_in_r2scan_ev": 12.03, "correction_included_in_hse06_ev": 1.93, "Al_atoms_that_moved_over_1.2_angstrom_and_may_have_moved_the_defect": 1, "unpaired_electrons_tried_in_either_method": [0], "starts": {"HSE06": 2, "r²SCAN": 8}, "largest_force_ev_per_angstrom": 0.042, "relaxed_positions_of_atoms_that_moved_over_0.15_angstrom": {"Al1": [4.81, 9.0, 8.42], "Al4": [0.17, 5.07, 4.03], "Al6": [10.39, 3.58, 6.96], "Al11": [6.61, 3.28, 3.81], "Al13": [5.35, 4.92, 6.11], "Al24": [1.37, 7.57, 8.02], "Al36": [2.28, 9.97, 8.91], "Al38": [9.23, 2.29, 4.84], "Al42": [2.91, 6.6, 5.57], "Al45": [9.17, 4.23, 2.39], "N61": [1.95, 5.24, 4.48], "O68": [2.72, 8.09, 4.79], "O69": [3.58, 9.43, 7.23], "O71": [10.32, 1.86, 6.5], "O74": [4.7, 6.48, 5.56], "O84": [0.17, 3.89, 2.57], "O89": [10.22, 3.9, 5.17], "O93": [8.34, 3.04, 3.34], "O104": [1.71, 6.7, 2.12], "O108": [7.31, 7.43, 4.83]}}]}